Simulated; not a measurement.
{"series": "Core levels of the products of the adsorption of XeF2 on hydroxylated crystalline oxides", "what_changes": "the oxide", "about": "These values are gathered from the members' own records, and the series may have further members that aren't given here. A pair of members is compared in the methods that have both. The methods disagree on it if two put it in opposite orders, each by more than any stated margin, and it's otherwise too close to tell if one is within that margin. Signs are counted likewise. A percentage is null where the mean size is within the margin. Agreement between methods doesn't show that they're right.", "quantities": [{"quantity": "Xe 3d5/2 binding energy from the clean face's vacuum level, in eV", "methods_and_checks": ["Plane-wave PAW DFT in VASP 6.6.1, as the difference of total energies with and without a core hole, corrected on a surface for the hole's periodic images. Each functional takes the same structure, which r²SCAN+rVV10 in our DFT code relaxed, mostly from a learned potential's proposal. Each element's binding energies are tied to one measured line, so the functionals' agreement on their size shows little, and it's their changes between members that test them. The runs have a frozen core, and on our test molecules r²SCAN's 2p shifts of Al, Si, P and S were on average 6 to 7% larger than all-electron PySCF's, by up to 0.6 eV, and some metals' were off by as large a share or more. A small shift whose initial- and final-state parts nearly cancel can be off by a larger one. A member with unlike atoms of an element gives the sort that its note names. Unless the quantity names an element, that atom can be of another element from one member to the next, as the one that binds comes first. Outside metals each face has its own zero, its vacuum level, so a change of binding energy between faces includes that of their potentials, and spectra wouldn't show it as it stands. Members can differ in their site and coverage, and their own records have the known errors."], "members": [{"member": "α-cristobalite SiO₂(101) with 4.9 single silanols per nm²", "note": "3d5/2 of Xe in FXe, bonded to F, and to O of the surface; its own record has a doubt; its sort is unchecked against measurements. Its energy was slow to settle, probably as electrons drifted into a level that the hole pulls down, so every functional's value may include some or all of that transfer.", "r²SCAN": 678.09, "HSE06": 678.31, "PBEsol": 677.96}, {"member": "hydroxylated anatase TiO₂(001), with 4.7 terminal OH per nm²", "note": "3d5/2 of Xe (which has no bond to the surface); its sort is unchecked against measurements", "r²SCAN": 675.12, "HSE06": 675.11, "PBEsol": 675.07}, {"member": "hydroxylated monoclinic ZrO₂(-111), with 4.5 bridging OH per nm²", "note": "3d5/2 of Xe (which has no bond to the surface); its sort is unchecked against measurements", "r²SCAN": 675.11, "HSE06": 675.07, "PBEsol": 675.12}, {"member": "hydroxylated hexagonal La₂O₃(0001), with 10.0 OH per nm²", "note": "3d5/2 of Xe (which has no bond to the surface); its own record has a doubt; its sort is unchecked against measurements. Its energy was slow to settle, as La₂O₃'s is without a hole too.", "r²SCAN": 674.68, "HSE06": 674.64, "PBEsol": 674.62}, {"member": "hydroxylated monoclinic HfO₂(-111), with 2.3 terminal OH and 2.3 bridging OH per nm²", "note": "3d5/2 of Xe, bonded to Hf of the surface; its sort is unchecked against measurements", "r²SCAN": 675.69, "HSE06": 675.66, "PBEsol": 675.62}], "agreement": {"margin": 0.1, "all methods": {"on_each_member's_sign": {"agree": 5, "disagree": 0}, "on_each_pair's_order": {"agree": 9, "disagree": 0, "too_close_to_tell": 1}}, "HSE06 against r²SCAN": {"on_each_member's_sign": {"agree": 5, "disagree": 0}, "on_each_pair's_order": {"agree": 9, "disagree": 0, "too_close_to_tell": 1}, "mean_difference": 0.02, "mean_absolute_difference_as_percent_of_the_mean_size": 0.0, "mean_absolute_difference_in_changes_between_members_as_percent_of_their_mean_size": 7.4}, "PBEsol against r²SCAN": {"on_each_member's_sign": {"agree": 5, "disagree": 0}, "on_each_pair's_order": {"agree": 9, "disagree": 0, "too_close_to_tell": 1}, "mean_difference": -0.06, "mean_absolute_difference_as_percent_of_the_mean_size": 0.0, "mean_absolute_difference_in_changes_between_members_as_percent_of_their_mean_size": 4.1}}}, {"quantity": "shift from free XeF2's Xe bonded to 2 F, in eV", "methods_and_checks": ["Plane-wave PAW DFT in VASP 6.6.1, as the difference of total energies with and without a core hole, corrected on a surface for the hole's periodic images. Each functional takes the same structure, which r²SCAN+rVV10 in our DFT code relaxed, mostly from a learned potential's proposal. Each element's binding energies are tied to one measured line, so the functionals' agreement on their size shows little, and it's their changes between members that test them. The runs have a frozen core, and on our test molecules r²SCAN's 2p shifts of Al, Si, P and S were on average 6 to 7% larger than all-electron PySCF's, by up to 0.6 eV, and some metals' were off by as large a share or more. A small shift whose initial- and final-state parts nearly cancel can be off by a larger one. A member with unlike atoms of an element gives the sort that its note names. Unless the quantity names an element, that atom can be of another element from one member to the next, as the one that binds comes first. Outside metals each face has its own zero, its vacuum level, so a change of binding energy between faces includes that of their potentials, and spectra wouldn't show it as it stands. Members can differ in their site and coverage, and their own records have the known errors."], "members": [{"member": "α-cristobalite SiO₂(101) with 4.9 single silanols per nm²", "note": "3d5/2 of Xe in FXe, bonded to F, and to O of the surface; counted from free XeF2's Xe bonded to 2 F; its own record has a doubt; its sort is unchecked against measurements. Its energy was slow to settle, probably as electrons drifted into a level that the hole pulls down, so every functional's value may include some or all of that transfer.", "r²SCAN": -1.52, "HSE06": -1.52, "PBEsol": -1.51}, {"member": "hydroxylated anatase TiO₂(001), with 4.7 terminal OH per nm²", "note": "3d5/2 of Xe (which has no bond to the surface); counted from free XeF2's Xe bonded to 2 F; its sort is unchecked against measurements", "r²SCAN": -4.5, "HSE06": -4.72, "PBEsol": -4.41}, {"member": "hydroxylated monoclinic ZrO₂(-111), with 4.5 bridging OH per nm²", "note": "3d5/2 of Xe (which has no bond to the surface); counted from free XeF2's Xe bonded to 2 F; its sort is unchecked against measurements", "r²SCAN": -4.5, "HSE06": -4.76, "PBEsol": -4.36}, {"member": "hydroxylated hexagonal La₂O₃(0001), with 10.0 OH per nm²", "note": "3d5/2 of Xe (which has no bond to the surface); counted from free XeF2's Xe bonded to 2 F; its own record has a doubt; its sort is unchecked against measurements. Its energy was slow to settle, as La₂O₃'s is without a hole too.", "r²SCAN": -4.94, "HSE06": -5.19, "PBEsol": -4.86}, {"member": "hydroxylated monoclinic HfO₂(-111), with 2.3 terminal OH and 2.3 bridging OH per nm²", "note": "3d5/2 of Xe, bonded to Hf of the surface; counted from free XeF2's Xe bonded to 2 F; its sort is unchecked against measurements", "r²SCAN": -3.93, "HSE06": -4.17, "PBEsol": -3.86}], "agreement": {"margin": 0.1, "all methods": {"on_each_member's_sign": {"agree": 5, "disagree": 0}, "on_each_pair's_order": {"agree": 9, "disagree": 0, "too_close_to_tell": 1}}, "HSE06 against r²SCAN": {"on_each_member's_sign": {"agree": 5, "disagree": 0}, "on_each_pair's_order": {"agree": 9, "disagree": 0, "too_close_to_tell": 1}, "mean_difference": -0.194, "mean_absolute_difference_as_percent_of_the_mean_size": 5.0, "mean_absolute_difference_in_changes_between_members_as_percent_of_their_mean_size": 7.4}, "PBEsol against r²SCAN": {"on_each_member's_sign": {"agree": 5, "disagree": 0}, "on_each_pair's_order": {"agree": 9, "disagree": 0, "too_close_to_tell": 1}, "mean_difference": 0.078, "mean_absolute_difference_as_percent_of_the_mean_size": 2.0, "mean_absolute_difference_in_changes_between_members_as_percent_of_their_mean_size": 3.8}}}, {"quantity": "F 1s binding energy from the clean face's vacuum level, in eV", "methods_and_checks": ["Plane-wave PAW DFT in VASP 6.6.1, as the difference of total energies with and without a core hole, corrected on a surface for the hole's periodic images. Each functional takes the same structure, which r²SCAN+rVV10 in our DFT code relaxed, mostly from a learned potential's proposal. Each element's binding energies are tied to one measured line, so the functionals' agreement on their size shows little, and it's their changes between members that test them. The runs have a frozen core, and on our test molecules r²SCAN's 2p shifts of Al, Si, P and S were on average 6 to 7% larger than all-electron PySCF's, by up to 0.6 eV, and some metals' were off by as large a share or more. A small shift whose initial- and final-state parts nearly cancel can be off by a larger one. A member with unlike atoms of an element gives the sort that its note names. Unless the quantity names an element, that atom can be of another element from one member to the next, as the one that binds comes first. Outside metals each face has its own zero, its vacuum level, so a change of binding energy between faces includes that of their potentials, and spectra wouldn't show it as it stands. Members can differ in their site and coverage, and their own records have the known errors."], "members": [{"member": "α-cristobalite SiO₂(101) with 4.9 single silanols per nm²", "note": "1s of F, bonded to Si of the surface; its sort is unchecked against measurements", "r²SCAN": 692.5, "HSE06": 692.46, "PBEsol": 692.39}, {"member": "hydroxylated anatase TiO₂(001), with 4.7 terminal OH per nm²", "note": "1s of F, bonded to Ti of the surface; its sort is unchecked against measurements", "r²SCAN": 689.41, "HSE06": 689.42, "PBEsol": 689.38}, {"member": "hydroxylated monoclinic ZrO₂(-111), with 4.5 bridging OH per nm²", "note": "1s of F, bonded to Zr of the surface; its sort is unchecked against measurements", "r²SCAN": 688.24, "HSE06": 688.15, "PBEsol": 688.32}, {"member": "hydroxylated hexagonal La₂O₃(0001), with 10.0 OH per nm²", "note": "1s of F, bonded to 3 La of the surface; its own record has a doubt; its sort is unchecked against measurements. Its energy was slow to settle, as La₂O₃'s is without a hole too.", "r²SCAN": 687.44, "HSE06": 687.34, "PBEsol": 687.45}, {"member": "hydroxylated monoclinic HfO₂(-111), with 2.3 terminal OH and 2.3 bridging OH per nm²", "note": "1s of F, bonded to Hf of the surface; the mean of 1 at 688.70 and 1 at 689.72 in r²SCAN; its sort is unchecked against measurements", "r²SCAN": 689.21, "HSE06": 689.13, "PBEsol": 689.26}], "agreement": {"margin": 0.1, "all methods": {"on_each_member's_sign": {"agree": 5, "disagree": 0}, "on_each_pair's_order": {"agree": 10, "disagree": 0}}, "HSE06 against r²SCAN": {"on_each_member's_sign": {"agree": 5, "disagree": 0}, "on_each_pair's_order": {"agree": 10, "disagree": 0}, "mean_difference": -0.06, "mean_absolute_difference_as_percent_of_the_mean_size": 0.0, "mean_absolute_difference_in_changes_between_members_as_percent_of_their_mean_size": 2.4}, "PBEsol against r²SCAN": {"on_each_member's_sign": {"agree": 5, "disagree": 0}, "on_each_pair's_order": {"agree": 10, "disagree": 0}, "mean_difference": 0.0, "mean_absolute_difference_as_percent_of_the_mean_size": 0.0, "mean_absolute_difference_in_changes_between_members_as_percent_of_their_mean_size": 4.1}}}, {"quantity": "shift from free XeF2's F bonded to Xe, in eV", "methods_and_checks": ["Plane-wave PAW DFT in VASP 6.6.1, as the difference of total energies with and without a core hole, corrected on a surface for the hole's periodic images. Each functional takes the same structure, which r²SCAN+rVV10 in our DFT code relaxed, mostly from a learned potential's proposal. Each element's binding energies are tied to one measured line, so the functionals' agreement on their size shows little, and it's their changes between members that test them. The runs have a frozen core, and on our test molecules r²SCAN's 2p shifts of Al, Si, P and S were on average 6 to 7% larger than all-electron PySCF's, by up to 0.6 eV, and some metals' were off by as large a share or more. A small shift whose initial- and final-state parts nearly cancel can be off by a larger one. A member with unlike atoms of an element gives the sort that its note names. Unless the quantity names an element, that atom can be of another element from one member to the next, as the one that binds comes first. Outside metals each face has its own zero, its vacuum level, so a change of binding energy between faces includes that of their potentials, and spectra wouldn't show it as it stands. Members can differ in their site and coverage, and their own records have the known errors."], "members": [{"member": "α-cristobalite SiO₂(101) with 4.9 single silanols per nm²", "note": "1s of F, bonded to Si of the surface; counted from free XeF2's F bonded to Xe; its sort is unchecked against measurements", "r²SCAN": 1.15, "HSE06": 1.24, "PBEsol": 0.93}, {"member": "hydroxylated anatase TiO₂(001), with 4.7 terminal OH per nm²", "note": "1s of F, bonded to Ti of the surface; counted from free XeF2's F bonded to Xe; its sort is unchecked against measurements", "r²SCAN": -1.94, "HSE06": -1.8, "PBEsol": -2.08}, {"member": "hydroxylated monoclinic ZrO₂(-111), with 4.5 bridging OH per nm²", "note": "1s of F, bonded to Zr of the surface; counted from free XeF2's F bonded to Xe; its sort is unchecked against measurements", "r²SCAN": -3.11, "HSE06": -3.06, "PBEsol": -3.15}, {"member": "hydroxylated hexagonal La₂O₃(0001), with 10.0 OH per nm²", "note": "1s of F, bonded to 3 La of the surface; counted from free XeF2's F bonded to Xe; its own record has a doubt; its sort is unchecked against measurements. Its energy was slow to settle, as La₂O₃'s is without a hole too.", "r²SCAN": -3.9, "HSE06": -3.88, "PBEsol": -4.01}, {"member": "hydroxylated monoclinic HfO₂(-111), with 2.3 terminal OH and 2.3 bridging OH per nm²", "note": "1s of F, bonded to Hf of the surface; the mean of 1 at -2.65 and 1 at -1.62 in r²SCAN; counted from free XeF2's F bonded to Xe; its sort is unchecked against measurements", "r²SCAN": -2.13, "HSE06": -2.09, "PBEsol": -2.21}], "agreement": {"margin": 0.1, "all methods": {"on_each_member's_sign": {"agree": 5, "disagree": 0}, "on_each_pair's_order": {"agree": 10, "disagree": 0}}, "HSE06 against r²SCAN": {"on_each_member's_sign": {"agree": 5, "disagree": 0}, "on_each_pair's_order": {"agree": 10, "disagree": 0}, "mean_difference": 0.068, "mean_absolute_difference_as_percent_of_the_mean_size": 2.8, "mean_absolute_difference_in_changes_between_members_as_percent_of_their_mean_size": 2.6}, "PBEsol against r²SCAN": {"on_each_member's_sign": {"agree": 5, "disagree": 0}, "on_each_pair's_order": {"agree": 10, "disagree": 0}, "mean_difference": -0.118, "mean_absolute_difference_as_percent_of_the_mean_size": 4.8, "mean_absolute_difference_in_changes_between_members_as_percent_of_their_mean_size": 3.7}}}, {"quantity": "shift from the substrate's own line, of a surface atom that the species has changed, in eV", "methods_and_checks": ["Plane-wave PAW DFT in VASP 6.6.1, as the difference of total energies with and without a core hole, corrected on a surface for the hole's periodic images. Each functional takes the same structure, which r²SCAN+rVV10 in our DFT code relaxed, mostly from a learned potential's proposal. Each element's binding energies are tied to one measured line, so the functionals' agreement on their size shows little, and it's their changes between members that test them. The runs have a frozen core, and on our test molecules r²SCAN's 2p shifts of Al, Si, P and S were on average 6 to 7% larger than all-electron PySCF's, by up to 0.6 eV, and some metals' were off by as large a share or more. A small shift whose initial- and final-state parts nearly cancel can be off by a larger one. A member with unlike atoms of an element gives the sort that its note names. Unless the quantity names an element, that atom can be of another element from one member to the next, as the one that binds comes first. Outside metals each face has its own zero, its vacuum level, so a change of binding energy between faces includes that of their potentials, and spectra wouldn't show it as it stands. Members can differ in their site and coverage, and their own records have the known errors."], "members": [{"member": "α-cristobalite SiO₂(101) with 4.9 single silanols per nm²", "note": "2p3/2 of surface Si bonded to 3 O, and to F of the species; its sort is unchecked against measurements", "r²SCAN": 0.45, "HSE06": 0.46, "PBEsol": 0.42}, {"member": "hydroxylated anatase TiO₂(001), with 4.7 terminal OH per nm²", "note": "2p3/2 of surface Ti bonded to 5 O, and to F of the species; its sort is unchecked against measurements", "r²SCAN": 0.01, "HSE06": -0.05, "PBEsol": 0.03}, {"member": "hydroxylated monoclinic ZrO₂(-111), with 4.5 bridging OH per nm²", "note": "3d5/2 of surface Zr bonded to 7 O, and to F of the species; its sort is unchecked against measurements", "r²SCAN": 0.33, "HSE06": 0.36, "PBEsol": 0.3}, {"member": "hydroxylated hexagonal La₂O₃(0001), with 10.0 OH per nm²", "note": "1s of surface O bonded to 5 La; its own record has a doubt; its sort is unchecked against measurements. Its energy was slow to settle, as La₂O₃'s is without a hole too.", "r²SCAN": -0.25, "HSE06": -0.27, "PBEsol": -0.27}, {"member": "hydroxylated monoclinic HfO₂(-111), with 2.3 terminal OH and 2.3 bridging OH per nm²", "note": "4f7/2 of surface Hf bonded to 6 O, and to F of the species; its sort is unchecked against measurements", "r²SCAN": 0.03, "HSE06": 0.03, "PBEsol": 0.03}], "agreement": {"margin": 0.1, "all methods": {"on_each_member's_sign": {"agree": 3, "disagree": 0, "too_close_to_tell": 2}, "on_each_pair's_order": {"agree": 8, "disagree": 0, "too_close_to_tell": 2}}, "HSE06 against r²SCAN": {"on_each_member's_sign": {"agree": 3, "disagree": 0, "too_close_to_tell": 2}, "on_each_pair's_order": {"agree": 8, "disagree": 0, "too_close_to_tell": 2}, "mean_difference": -0.008, "mean_absolute_difference_as_percent_of_the_mean_size": 11.2, "mean_absolute_difference_in_changes_between_members_as_percent_of_their_mean_size": 12.2}, "PBEsol against r²SCAN": {"on_each_member's_sign": {"agree": 3, "disagree": 0, "too_close_to_tell": 2}, "on_each_pair's_order": {"agree": 9, "disagree": 0, "too_close_to_tell": 1}, "mean_difference": -0.012, "mean_absolute_difference_as_percent_of_the_mean_size": 9.3, "mean_absolute_difference_in_changes_between_members_as_percent_of_their_mean_size": 7.6}}}]}